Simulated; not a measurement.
{"formula": "PbSe2", "space_group": "Pa-3", "property": "surface energy and band edges", "of": {"face": "(1 0 0)", "termination": "Se, with Pb at 0.68 Å beneath it as cut"}, "method": {"name": "r²SCAN+rVV10 on a slab, with HSE06 for the band edges that are marked so", "program": "dft", "known_error": "In our tests on ten faces, ionisation energies were on average 0.4 eV off in HSE06 and 0.8 in r²SCAN, and up to 1.1 and 1.7 too low (MgO), and seven faces' affinities 0.3 and 0.4 eV off on average, and up to 0.9 and 1.2; the surface energy is untested."}, "notes": ["The cut breaks 7.8 Pb–Se (3.06 Å) bonds per nm², for the two new faces together.", "The slab is bare and stoichiometric. A learned potential (PET-OMat) chose its cut and starting positions, from which r²SCAN+rVV10 relaxed it, with its middle held. A reconstruction may have been missed.", "The remaining notes are on the crystal's structure and ground state.", "The ground state's two gaps alone don't show whether spin–orbit coupling has inverted the bands.", "Without spin–orbit coupling, the gap in r²SCAN+rVV10 of a compound of Pb, Bi or Po can be far wider than the real one, as it is in PbTe and Bi₂Te₃.", "With spin–orbit coupling a gap in r²SCAN+rVV10 is usually too narrow, unless the bands are inverted, so it needn't be nearer the real one than the gap without."], "caution": "Some of these results are doubtful; see the notes after them.", "structure": {"cell": {"a": 7.179}, "sites": [["Pb", "4a", 0, 0, 0], ["Se", "8c", 0.4048, 0.4048, 0.4048]], "relaxed_in": "r²SCAN+rVV10", "starting_structure": "a calculated one from the Open Quantum Materials Database", "slab": {"atoms": 36, "thickness_A": 21.5, "surface_cell": {"a": 7.18, "b": 7.18, "gamma": 90.0}}}, "values": {"surface_energy_J_per_m2": 0.28, "ionisation_energy_eV": 4.17, "electron_affinity_eV": 3.63, "ionisation_energy_hse06_eV": 4.28, "electron_affinity_hse06_eV": 3.37, "gap_at_face_eV": 0.54, "tensile_surface_stress_averaged_over_directions_N_per_m": 0.6, "outer_atoms_move_out_from_slab_middle_A": {"Se": -0.19}}, "ground_state": {"method": "r²SCAN+rVV10", "program": "dft", "energy_above_hull_meV_per_atom": 67, "magnetic_order": "none"}, "notes_on_the_results": {"notes": ["The values leave out spin–orbit coupling, which takes the crystal's gap from 0.54 to 0.10 eV, and can move both band edges. If it inverts the bands, the real face may have states that cross the gap.", "The remaining notes are on the crystal's structure and ground state.", "Another structure of this formula, one from the Materials Project in space group I4/mcm, lies 37 meV per atom below the crystal."]}, "run_times": {"this_property": ["The learned potential PET-OMat, first guess at the structure, which DFT may not use (12 atoms): 10 s on 4 vCPUs (AMD EPYC).", "The learned potential PET-OMat, screening and relaxations of candidate slabs, 3 runs (at most 128 atoms): from 1.8 min (1 face) to 7.6 min (9 faces) on 16 vCPUs (AMD EPYC), summing to 15 min.", "r²SCAN+rVV10 relaxation in a fixed cell, 7 runs (cell with vacuum): from 28 s (24 atoms, 16 k-points, 4 steps) to 4.2 min (60 atoms, 9 k-points, 10 steps) on 16 vCPUs (AMD EPYC), summing to 13 min.", "r²SCAN+rVV10 single point, 14 runs: from 15 s (36 atoms, 6 k-points, cell with vacuum) to 97 s (60 atoms, 36 k-points, cell with vacuum) on 16 vCPUs (AMD EPYC), summing to 11 min.", "r²SCAN+rVV10 single point, 4 runs: from 11 s (12 atoms, 81 k-points) to 28 s (24 atoms, 9 k-points, cell with vacuum) on 4 vCPUs (AMD EPYC), summing to 70 s.", "r²SCAN+rVV10 single point with band energies, 3 runs (cell with vacuum): from 54 s (36 atoms, 16 k-points, bands at 16 k-points) to 2.7 min (60 atoms, 9 k-points, bands at 14 k-points) on 16 vCPUs (AMD EPYC), summing to 5.6 min.", "r²SCAN+rVV10 single point with band energies (12 atoms, 54 k-points, bands at 1 k-point): 9 s on 4 vCPUs (AMD EPYC).", "HSE06 single point with band energies (12 atoms, 54 k-points, bands at 2 k-points): 39 s on 16 vCPUs (AMD EPYC).", "HSE06 single point, 3 runs (cell with vacuum): from 99 s (24 atoms, 9 k-points) to 2.5 min (36 atoms, 6 k-points) on 16 vCPUs (AMD EPYC), summing to 6.2 min.", "Together these used 14 vCPU-hours.", "These runs were for 5 cuts of its faces together."]}}